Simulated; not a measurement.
{"fragment": "Al(N(CH3)2)2F", "formula": "AlC4H12N2F", "face": "RhAl(110)", "about": "Part of a network of reactions for the thermal atomic layer deposition of RhAl on itself. The slab was cut from the crystal at rev-vdW-DF2's lattice (a = 2.990 Å), and is 6.4 Å thick, with its lowest 50% of atoms held and Al and Rh outermost. In rev-vdW-DF2 it had the lowest surface energy of 8 endings of 5 low-index faces that aren't polar, each in its smallest cell, at chemical potentials midway between those of the film's equilibria with its two neighbouring solids. In rev-vdW-DF2's tests of this slab with Cl, CO and an adatom, a finer k-mesh than the energies' moved an energy of adsorption by up to 0.04 eV (2.3%), a wider cell (where the site was the same) by 0.009 eV (0.5%), and more held layers by 0.06 eV (3.7%), where the percentages are of those energies' mean size.", "method": "Plane-wave PAW DFT. rev-vdW-DF2 made the structures and vibrations, from starts that learned potentials proposed, and r²SCAN+rVV10, optB88-vdW and RPBE are single points on those structures. optB88-vdW is close kin to rev-vdW-DF2, so their agreement shows little, and RPBE has no dispersion, so it binds large fragments too weakly. A star marks what is adsorbed. Each fragment is alone in its cell on a clean face, where a film that grows is crowded and rough. Energies are electronic, with no zero-point energy unless they say so. The slab is Al32Rh32, with its lowest 32 atoms held, in a cell of 1.01 nm² by 25 Å, with a dipole correction. Its k-mesh is 2×2 shifted for structures and 3×3 for energies, which are extrapolated from a Gaussian smearing of 0.2 eV. Each energy had a search for lower electronic states. rev-vdW-DF2's also tested for a magnet, and the other methods have spin only where it found one. Free molecules and solids were relaxed in rev-vdW-DF2 too, in cells and meshes of their own, and each method has one cutoff for them and the slab. Atoms count as bonded within 1.22 times the sum of their covalent radii plus 0.1 Å, and hollows of different stacking aren't told apart. Wavenumbers are with the slab held still, so by the reduced mass the stretch of a bond to one of its atoms is too low, by up to about half where that atom is much the lighter.", "search": "The learned potential PET-MAD relaxed 64 starts, which were made by docking it at random sites. It then tried 32 changes to the lowest. Another learned potential relaxed 96 more starts. DFT relaxed 5 of the proposed structures.", "known_errors": ["Against 9 binding energies of H, O and small molecules on Ru, Rh and Ir, derived from measurements, the mean absolute error was 0.33 eV (29% of the mean size) in rev-vdW-DF2, 0.49 (43%) in r²SCAN+rVV10, 0.33 (29%) in optB88-vdW and 0.29 (25%) in RPBE. In rev-vdW-DF2, all of them were too strong. RPBE's error is mostly that of NH₃ and two alkanes, which it binds too weakly or not at all. In rev-vdW-DF2, 7 differences between them of over 0.2 eV (0.61 on average) were 25% off, and 100% had the right sign. So rev-vdW-DF2 missed our pass mark (0.2 eV and 25%, with differences under 50% off and 85% right in sign). Trends between faces are barely tested. No measured case had a halogen, a precursor or a large ligand, or was on Mo or a compound.", "In all 26 whole reactions that were checked against tabulated enthalpies (of metal halides, carbonyls and RuO₄), all four methods put the way from the gaseous precursor to the film too far uphill, by a mean 1.6 to 1.9 eV a molecule (47% to 57% of the mean size). Their spread doesn't show this error, and how it's shared among the steps is unknown.", "A random 75 early fragments were searched again, about three times as hard and from another seed. In rev-vdW-DF2 that found a state over 0.1 eV lower (3% of a mean formation energy) in 6 of them, by at most 0.8 eV. The larger ones among them had had about 50 to 65 starts on PET-MAD, where later ones have 112."], "adsorption_energy_eV": {"reaction": "Al(N(CH3)2)2F(g) → Al(N(CH3)2)2F*", "rev-vdW-DF2": -2.75, "r²SCAN+rVV10": -2.96, "optB88-vdW": -2.89, "RPBE": -1.2, "range": "1.76 eV, 72% of their mean size (0.21 eV without RPBE)", "signs": "agree"}, "formation_energy_eV": {"reaction": "Al(solid) + 4 CH4(g) + 2 NH3(g) + HF(g) → Al(N(CH3)2)2F* + 5.5 H2(g)", "rev-vdW-DF2": -0.77, "r²SCAN+rVV10": -0.52, "optB88-vdW": -1.26, "RPBE": 1.78, "range": "3.04 eV, 281% of their mean size (0.74 eV without RPBE)", "signs": "differ, but only by RPBE's"}, "desorption": {"about": "Whole, by detailed balance with an ideal gas, assuming that every collision sticks with no barrier, on 15 sites a nm². It may react sooner. The adsorbate's atoms vibrate harmonically on a rigid slab, with imaginary modes and those under 50 cm⁻¹ raised to that, which understates the entropy of what is loosely bound.", "°C": [200, 300, 400], "rev-vdW-DF2_zero_point_change_on_adsorbing_eV": 0.05, "free_energy_of_adsorption_at_10_Pa_eV": {"rev-vdW-DF2": [-1.18, -0.87, -0.56], "r²SCAN+rVV10": [-1.4, -1.08, -0.77], "optB88-vdW": [-1.33, -1.02, -0.71], "RPBE": [0.36, 0.68, 0.99]}, "log10_rate_constant_per_s": {"rev-vdW-DF2": [-8.8, -3.8, -0.4], "r²SCAN+rVV10": [-11.1, -5.7, -2.0], "optB88-vdW": [-10.3, -5.1, -1.5], "RPBE": [7.7, 9.8, 11.2], "range": [18.8, 15.5, 13.2], "range_without_RPBE": [2.3, 1.9, 1.6]}}, "in_rev-vdW-DF2": {"bonded": "Al to 2 Al and 1 Rh; N to 1 Al (×2)", "bonds_to_the_slab_Å": {"Al1–Rh(s)": [2.45], "Al1–Al(s)": [2.94, 2.94], "N6–Al(s)": [2.05], "N15–Al(s)": [2.04]}, "own_bonds_Å": {"Al1–N6": 1.98, "C2–N6": 1.49, "N6–C7": 1.48, "Al1–N15": 1.98, "C11–N15": 1.48, "N15–C16": 1.49, "Al1–F20": 1.69}, "bader_charge_e": -0.29, "bader_charges_e": {"Al1": 2.33, "C2": 0.29, "N6": -1.47, "C7": 0.29, "C11": 0.29, "N15": -1.47, "C16": 0.29, "F20": -0.88}, "work_function_eV": {"clean": 5.05, "with_it": 4.5}, "d_band_centre_of_the_bonded_atoms_when_clean_eV": -1.61, "largest_move_of_a_slab_atom_Å": 0.42, "wavenumbers_cm-1": "63 73 83 105 139 152 177 193 196 197 213 229 246 253 268 283 336 349 358 437 472 481 513 740 872 876 1016 1018 1076 1078 1086 1089 1137 1140 1200 1201 1380 1383 1408 1412 1413 1420 1428 1431 1433 1445 1448 1454 2884 2888 2905 2906 2942 2946 2972 2973 2973 2985 2992 2992", "poses_and_their_eV_above_it_on_the_structures_mesh": [["Al to 2 Al and 1 Rh; N to 1 Al (×2)", 0.0], ["Al to 2 Al and 1 Rh; N to 1 Al (×2)", 0.07], ["Al to 2 Al and 1 Rh; N to 1 Al; F to 1 Al", 0.3], ["Al to 1 Al and 2 Rh; N to 1 Rh; N to 1 Al", 0.42], ["Al to 1 Al and 2 Rh; N to 1 Rh; F to 1 Al", 0.59]], "structure_Å": "Al1 0.00 0.00 2.20; C2 -2.15 1.61 3.16; H3 -2.74 2.55 3.09; H4 -1.96 1.37 4.22; H5 -2.75 0.80 2.73; N6 -0.87 1.77 2.43; C7 -0.10 2.85 3.08; H8 -0.67 3.80 3.05; H9 0.12 2.61 4.13; H10 0.85 3.02 2.55; C11 2.73 0.83 3.08; H12 2.59 1.79 2.56; H13 2.44 0.94 4.14; H14 3.81 0.60 3.04; N15 1.95 -0.24 2.42; C16 2.22 -1.51 3.14; H17 1.94 -1.42 4.21; H18 1.64 -2.34 2.71; H19 3.29 -1.77 3.07; F20 -0.66 -0.93 3.45; Al(s) 2.30 -0.40 0.42; Al(s) -1.14 2.04 0.42; Rh(s) -0.28 -0.39 -0.20"}, "run_times": ["a search for a fragment's poses with the learned potential PET-MAD (84 atoms): 286 s on 16 vCPUs (Intel Xeon).", "relaxations with a learned potential, and not DFT (84 atoms): 16 s on one shared H100.", "rev-vdW-DF2 relaxation of a slab, 6 runs (64 to 84 atoms): 21 to 199 s each on 16 vCPUs (AMD EPYC, Intel Xeon).", "rev-vdW-DF2 single point on a slab, with a search for lower electronic states, 3 runs (64 to 84 atoms): 12 to 156 s each on 16 vCPUs (AMD EPYC).", "r²SCAN+rVV10 single point on a slab, with a search for lower electronic states, 2 runs (64 to 84 atoms): 72 to 329 s each on 16 vCPUs (AMD EPYC, Intel Xeon).", "optB88-vdW single point on a slab, with a search for lower electronic states, 2 runs (64 to 84 atoms): 21 to 48 s each on 16 vCPUs (AMD EPYC, Intel Xeon).", "RPBE single point on a slab, with a search for lower electronic states, 2 runs (64 to 84 atoms): 18 to 21 s each on 16 vCPUs (AMD EPYC).", "rev-vdW-DF2 force constants of an adsorbate by finite differences in the DFT code, 4 runs (84 atoms): 260 to 382 s each on 16 vCPUs (AMD EPYC)."]}